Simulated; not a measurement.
{"formula": "Au4GaGe", "space_group": "P4/mmm", "property": "Bader charges", "method": {"name": "r²SCAN, with Bader's analysis of the density", "program": "our DFT code", "known_error": "In our tests on over 100 crystals, our DFT code's and VASP's mean charges of an element differed by 0.01 e in the median, and by about 0.3 e at most, in perchlorates, where our DFT code's match a calculation with all the electrons."}, "notes": ["A Bader charge is not an oxidation state: in a salt it's usually smaller, and in an alloy it also counts how the atoms share the space.", "Our own script averages the atoms' charges, and gives any maximum of the density on a bond between two like atoms of a non-metal or metalloid to those atoms.", "Electrons between the atoms, as in an electride, count as an atom's unless the density has a maximum there.", "The values leave out spin–orbit coupling."], "structure": {"cell": {"a": 4.297, "c": 6.186}, "sites": [["Au", "4i", 0, 0.5, 0.2462], ["Ga", "1a", 0, 0, 0], ["Ge", "1d", 0.5, 0.5, 0.5]], "relaxed_in": "r²SCAN", "starting_structure": "a calculated one from the Alexandria database"}, "values": {"mean_charges_e": {"Au": -0.35, "Ga": 0.81, "Ge": 0.57}, "mean_basin_volumes_Å3": {"Au": 22.1, "Ga": 11.7, "Ge": 14.0}}, "ground_state": {"method": "r²SCAN", "program": "our DFT code", "energy_above_hull_meV_per_atom": 92, "magnetic_order": "none"}, "run_times": {"this_property": ["Our DFT code, r²SCAN single point with Bader charges (6 atoms, 768 k-points): 16 s on 4 vCPUs (AMD EPYC)."]}}